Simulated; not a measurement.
{"material": "amorphous Si₆₃Ti₂₅B₁₂ oxide", "nominal_atomic_percent": {"B": 4.08, "O": 65.99, "Si": 21.43, "Ti": 8.5}, "how_its_cells_were_made": "The learned potential PET-MAD-S 1.6 cooled 6 melts of about 100 atoms (starting temperature 4200 to 4500 K) at 110 to 120 K/ps, with its pressure corrected to DFT's, to 45% of their starting temperature, and then to 300 K in a few ps. VASP, in r²SCAN+rVV10 without spin, then relaxed each glass's atoms and volume at 0 K. Springs kept the hot anions from pairing. So fast a quench leaves more disorder than a real glass has, and the composition may really crystallise or unmix.", "cell": "Number 1 of 6. One cell's values scatter about the glass's.", "atoms_in_the_cell": {"B": 4, "O": 68, "Si": 22, "Ti": 9}, "structure": {"method": "A learned potential's quench, last relaxed in r²SCAN+rVV10 by our DFT code.", "cubic_cell_side_angstrom": 11.532, "positions_angstrom": {"B": [[1.05, 5.08, 5.52], [10.42, 3.99, 8.06], [3.39, 4.76, 6.39], [3.17, 1.45, 2.0]], "O": [[5.11, 10.06, 3.66], [9.45, 8.21, 9.39], [9.11, 8.35, 6.74], [8.88, 5.4, 2.55], [7.52, 10.44, 2.08], [8.98, 0.93, 9.24], [11.38, 8.67, 11.2], [2.91, 1.3, 0.66], [8.08, 10.15, 8.31], [8.29, 1.5, 4.21], [7.72, 11.16, 11.11], [7.13, 3.44, 2.76], [2.58, 8.77, 7.8], [0.12, 6.06, 5.38], [0.16, 9.36, 8.65], [4.96, 9.67, 8.52], [0.38, 1.96, 0.33], [5.57, 6.39, 6.2], [0.72, 8.12, 3.8], [11.34, 5.92, 2.8], [5.06, 7.46, 0.3], [4.38, 7.1, 8.82], [10.79, 0.98, 2.46], [7.2, 7.93, 4.91], [6.71, 0.74, 7.86], [8.45, 5.89, 6.0], [1.92, 2.37, 7.89], [7.11, 7.65, 8.29], [9.3, 1.68, 0.31], [9.75, 7.52, 4.33], [2.83, 9.48, 4.6], [0.1, 6.79, 9.43], [0.67, 9.4, 6.08], [3.02, 2.72, 2.55], [3.02, 1.59, 5.08], [0.77, 10.75, 3.74], [4.66, 11.18, 6.06], [6.83, 5.79, 1.16], [3.33, 8.78, 2.08], [7.41, 10.63, 4.95], [6.45, 5.66, 3.78], [1.18, 4.0, 4.71], [10.18, 4.21, 9.41], [1.66, 11.26, 7.57], [6.79, 4.83, 8.16], [3.76, 4.5, 7.66], [3.88, 4.35, 5.19], [10.48, 3.46, 1.97], [1.11, 10.91, 0.54], [9.82, 10.9, 4.28], [1.52, 4.43, 9.94], [3.18, 8.95, 10.36], [3.89, 0.79, 8.58], [10.6, 9.96, 1.87], [3.54, 0.38, 2.74], [10.31, 10.99, 10.94], [9.01, 0.45, 6.59], [1.64, 0.77, 9.94], [2.08, 5.34, 6.45], [6.51, 8.03, 2.5], [5.43, 10.15, 0.42], [0.12, 4.29, 7.56], [9.39, 3.55, 7.28], [7.04, 3.4, 5.47], [7.46, 8.48, 0.21], [5.67, 1.64, 4.07], [10.63, 5.48, 0.36], [4.55, 7.54, 4.17]], "Si": [[10.32, 5.06, 1.89], [7.31, 5.05, 2.54], [9.06, 0.46, 10.79], [5.91, 6.85, 4.7], [7.03, 2.52, 4.11], [2.28, 0.91, 8.48], [11.05, 8.27, 9.66], [11.24, 10.1, 0.39], [3.78, 8.61, 8.87], [1.28, 9.7, 7.55], [8.22, 0.21, 7.99], [8.63, 0.14, 5.04], [8.67, 7.4, 5.52], [6.52, 7.38, 1.02], [8.43, 8.59, 8.21], [11.23, 6.9, 4.07], [7.06, 10.06, 0.54], [1.52, 0.86, 11.52], [1.22, 9.45, 4.57], [10.59, 2.03, 1.25], [10.87, 11.04, 3.07], [3.93, 8.91, 3.57]], "Ti": [[5.14, 11.33, 7.76], [1.9, 4.12, 8.2], [4.08, 8.96, 0.41], [4.35, 0.47, 4.43], [5.85, 6.39, 7.99], [11.41, 5.2, 10.28], [2.77, 3.16, 4.3], [7.86, 4.34, 6.77], [6.88, 9.59, 3.53]]}}, "density": {"method": "The volume that VASP's r²SCAN+rVV10 gave after the learned potential's quench.", "known_error": "It was 4% from the measured density (root mean square) in 45 oxide glasses and dense films.", "g_per_cm3": 2.36}, "thermal_conductivity": {"method": "Calculated by the harmonic theory of Allen and Feldman, in r²SCAN+rVV10 without spin, by our plane-wave PAW DFT code. That relaxed the cell's atoms again at its volume, to 0.003 eV/Å, and found its force constants by perturbation theory, at 500 eV and Γ. They were interpolated to 4×4×4 wavevectors, with the long-ranged forces of the Born charges. A mode's diffusivity sums its couplings to the others by the heat flux, and we gave that sum's delta function a Gaussian's standard deviation of 1.4 meV, which is four spacings of the lower half of the modes. The modes have Bose–Einstein statistics, and the structure is frozen at every temperature. Anharmonicity, the long free paths of sound waves, any electrons' heat and a film's interfaces are left out.", "known_error": "It usually reads low, and it failed its check on films. For about 55 bulk oxide glasses at room temperature, it gave a median 0.8 of the measured value, and 0.65 to 1.1 for eight in ten. About a quarter of those were measured as diffusivities, which we multiplied by our own heat capacities. For 19 oxide and nitride films the median was 0.8 too, but that range was 0.5 to 1.6, and it predicted the changes between one laboratory's films no better than assuming none. In–Zn and In–Ga–Zn oxides read 0.45 to 0.75, and no oxide of Hf or Zr could be checked. Other temperatures are nearly unchecked, and the cold values can be much lower still, as Si₃N₄'s was at 100 K.", "at_300_k_w_per_m_k": 0.736, "along_x_y_and_z_at_300_k_w_per_m_k": [0.684, 0.695, 0.828], "by_temperature_w_per_m_k": {"100 K": 0.383, "150 K": 0.52, "200 K": 0.615, "250 K": 0.684, "300 K": 0.736, "400 K": 0.808, "500 K": 0.853, "600 K": 0.883}}, "dielectric_response": {"method": "Perturbation theory in r²SCAN+rVV10 by our DFT code, on a shifted 2×2×2 mesh, with the ions' part from the harmonic modes at Γ. One soft mode can dominate that part in a cell.", "known_error": "These weren't themselves checked against measurements. In 356 oxide cells both constants were a median 2% above those of a method in VASP, whose static constant erred by about 25% against measured oxides. That one was 1.6 to 1.8 times too high for five of nine films with much La or Zr, and only 0.4 to 0.6 of the four highest measured constants, those of Nb₂O₅, SrTa₂O₆, LaLuO₃ and a bismuth borate.", "electronic_dielectric_constant": 2.52, "static_dielectric_constant": 5.07, "mean_born_charges_e": {"B": 2.3, "O": -1.74, "Si": 3.42, "Ti": 3.79}}, "run_times": ["r²SCAN+rVV10 relaxation, perturbation theory with a field and Allen–Feldman sums in our DFT code (103 atoms): 569 s on 16 vCPUs (AMD EPYC)."]}